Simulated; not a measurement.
{"property": "how strain changes a hop's barrier", "host": "rock-salt MgO", "formula": "MgO", "defect": "an interstitial N", "symbol": "N_i", "method": "Plane-wave PAW DFT, in a supercell of 160 sites with one k-point away from Γ, Gaussian smearing of 0.01 eV and no symmetry, at 0 K and without vibrations, dispersion or spin–orbit coupling. The starts are the lowest form and the highest saddle of the lowest path for long-range travel that a search with elastic bands had found in r²SCAN, without strain and with an older build. r²SCAN relaxed the atoms to 0.005 eV/Å without strain, and to 0.01 at each strain of the series. The saddle, to twice those forces, came from a minimum-mode search that tested its curvature and order once but not its ends, and was mostly followed by relaxations across that mode and our own Newton steps along it. HSE06 and PBEsol each moved the atoms again, without strain. Each method has its own lattice and elastic constants, and its cutoff's middle is 570 eV in r²SCAN, 510 eV in HSE06 and 510 eV in PBEsol. Each relaxed cell was searched for lower electronic states, with an open shell's net spin held. A strained one starts from the unstrained structure and magnetic order, so another form may come lower under strain. Dipoles come from the stress less the perfect supercell's, averaged over the defect's own symmetry. Charged formation energies have Kumagai and Oba's correction, with r²SCAN's static permittivity and its slope in the strain. Their dipoles take the band edge's own slope, in place of the program's estimated offset. A barrier is a plain difference of energies.", "known_error": "This kind missed its check against measurements. The main methods missed five measured migration volumes, all small, by 93% of their mean size on average. Only one was in a host with a gap, germanium, where r²SCAN has the right sign but over twice the size. No saddle's anisotropy was checked. A migration volume can depend on the supercell's size, mostly in oxides and Ge. In r²SCAN a larger supercell changed 13 of 77 migration volumes by over 10% and 0.5 Å³, with a median of 19% among those. Ten of them were among the 32 in oxides, and two among the five in Ge.", "definitions": "Strain and stress are positive in tension. The conventional cell's a lies along x and its b in the plane of x and y, and tensors are listed as xx, yy, zz, yz, xz and xy. The elastic dipole is minus the formation energy's slope in the strain, with the atoms' chemical potentials fixed. The relaxation volume is that energy's slope in the pressure, where 1 Å³ is 6.24 meV/GPa. It's the crystal's change of volume at a fixed number of sites. An atom's listed neighbours are only its nearest, and may leave out bonds that are over about a tenth longer. A charged defect's values depend on where its electrons go, and have the Fermi level tied to the valence band's top unless they name the conduction band. Where a strain splits either edge, dipoles and slopes take its mean. The barrier is the saddle's energy over the lowest form's, which needn't lie beside it, and leaves out the defect's formation. The migration dipole is the saddle's less the mean over the lowest form's orientations, and a positive migration volume means that pressure raises the barrier. Under biaxial strain the crystal is a film on the named plane with a free face, and under uniaxial stress a bar along the named direction with free sides, both by linear elasticity. Slopes are for the printed orientation under each equivalent plane or direction. The series takes at each sign the one that lowers the energy most, as if the defect could turn, and does so for the form and the saddle separately, so it gives the easiest copy of this hop, which needn't be enough for long-range travel. The barrier's slopes hold only while a strain splits the lowest form's orientations by less than kT.", "notes": ["This charge needn't be the stable one at a given Fermi level.", "All the methods share a supercell and k-point that needn't have the host's symmetry. Where an unpaired electron has nearly equal orbitals to choose from, that can pick one or turn the dipole."], "host_crystal": {"space_group": "Fm-3m", "a_b_c_Å": {"r²SCAN": [4.204, 4.204, 4.204], "HSE06": [4.202, 4.202, 4.202], "PBEsol": [4.215, 4.215, 4.215]}, "volume_per_atom_Å3": {"r²SCAN": 9.29, "HSE06": 9.27, "PBEsol": 9.36}, "bulk_modulus_GPa": {"r²SCAN": 167, "HSE06": 167, "PBEsol": 157}, "elastic_constants_in_r²SCAN_GPa": {"C11": 310, "C12": 95, "C44": 157}, "band_gap_eV": {"r²SCAN": 5.69, "HSE06": 6.55, "PBEsol": 4.62}, "gap_under_pressure_meV_per_GPa": {"r²SCAN": 61.2, "HSE06": 64.5, "PBEsol": 61.0}}, "lowest_form": {"charge": 1, "net_spin_μB": 2, "structure_in_r²SCAN": {"point_group_within_0.04_Å": "3m", "in_words": "One N has 1 O at 1.25 Å and 3 Mg at 2.05 Å, and lies 0.56 Å from a site of O, which in the perfect crystal has 6 neighbours at a mean 2.10 Å. One O has 1 N at 1.25 Å and 3 Mg at 1.99 Å, and lies 0.69 Å from a site of O, which in the perfect crystal has 6 neighbours at a mean 2.10 Å. The largest moments, in μB, are 1.01 on N and 0.52 on O.", "nearest_atoms_Å": ["O 0.36 -0.36 0.36", "N -0.36 0.36 -0.36", "Mg -0.03 0.03 2.27", "Mg -0.03 -2.28 -0.03", "Mg 2.27 0.03 -0.03", "Mg -2.36 0.05 -0.05", "Mg -0.05 2.36 -0.05", "Mg -0.05 0.05 -2.36"]}, "Bader_charges_and_volumes_in_r²SCAN": "N -0.32 e and 9.7 Å³; O -0.82 e and 9.2 Å³; the perfect host's Mg +1.74 e and 4.4 Å³; the perfect host's O -1.74 e and 14.1 Å³", "elastic_dipole_eV": {"r²SCAN": [15.7, 15.7, 15.7, -2.3, 2.3, -2.3], "HSE06": [15.6, 15.6, 15.6, -2.4, 2.4, -2.4], "PBEsol": [14.8, 14.8, 14.8, -2.0, 2.0, -2.0]}, "relaxation_volume_Å3": {"r²SCAN": 15.0, "HSE06": 15.0, "PBEsol": 15.0}, "relaxation_volume_with_the_Fermi_level_at_the_conduction_band_Å3": {"r²SCAN": 24.9, "HSE06": 25.4, "PBEsol": 24.8}}, "saddle": {"charge": 1, "net_spin_μB": 2, "structure_in_r²SCAN": {"point_group_within_0.04_Å": "mm2", "in_words": "One N lies between the sites, with 2 O at 1.70 Å and 2 Mg at 1.85 to 1.98 Å. One Mg has 1 N at 1.85 Å, 2 O at 1.88 Å, 2 O at 2.15 Å and 1 Mg at 2.61 Å, and lies 0.53 Å from a site of Mg, which in the perfect crystal has 6 neighbours at a mean 2.10 Å. The host's other largest moves are Mg by 0.34 Å. The largest moments, in μB, are 0.99 on N, 0.30 on O and 0.30 on O.", "nearest_atoms_Å": ["Mg -0.65 -0.66 0.00", "N 0.65 0.66 0.00", "O -0.34 2.04 0.00", "O 2.03 -0.34 0.00", "O -2.50 -0.30 0.00", "O -0.31 -2.51 0.00", "Mg 2.05 2.06 0.00", "O -0.34 -0.34 2.10", "O -0.33 -0.34 -2.10", "Mg -2.50 -2.50 0.00"]}, "Bader_charges_and_volumes_in_r²SCAN": "N -0.42 e and 9.1 Å³; Mg +1.72 e and 4.3 Å³", "elastic_dipole_eV": {"r²SCAN": [19.0, 19.0, 8.9, 0.0, 0.0, 5.6], "HSE06": [18.2, 18.2, 9.4, 0.0, 0.0, 6.1], "PBEsol": [18.2, 18.2, 7.9, 0.0, 0.0, 5.1]}, "relaxation_volume_Å3": {"r²SCAN": 15.1, "HSE06": 14.7, "PBEsol": 15.1}, "relaxation_volume_with_the_Fermi_level_at_the_conduction_band_Å3": {"r²SCAN": 24.9, "HSE06": 25.0, "PBEsol": 24.8}}, "hop": {"largest_moves_between_its_ends": "N by (-1.5, 1.5, 0.0) Å", "barrier_eV": {"r²SCAN": 2.38, "HSE06": 2.65, "PBEsol": 2.21}, "migration_dipole_eV": {"r²SCAN": [3.4, 3.4, -6.7, 0.0, 0.0, 5.6], "HSE06": [2.6, 2.6, -6.2, 0.0, 0.0, 6.1], "PBEsol": [3.5, 3.5, -6.8, 0.0, 0.0, 5.1]}, "migration_volume_Å3": {"r²SCAN": 0.0, "HSE06": -0.3, "PBEsol": 0.0}, "slopes_of_the_barrier": {"meV_per_%_of_biaxial_strain": {"(0 0 1)": {"r²SCAN": -109, "HSE06": -92, "PBEsol": -111}, "(0 1 0), (1 0 0)": {"r²SCAN": 54, "HSE06": 53, "PBEsol": 55}}, "meV_per_%_of_strain_under_uniaxial_stress": {"[1 1 0]": {"r²SCAN": -111, "HSE06": -107, "PBEsol": -106}, "[1 -1 0]": {"r²SCAN": 7, "HSE06": 20, "PBEsol": 2}, "[1 0 -1], [0 1 1], [1 0 1], [0 1 -1]": {"r²SCAN": 26, "HSE06": 25, "PBEsol": 26}}}, "classical_rates_with_an_assumed_prefactor_of_1e13_per_s": {"at_400_°C": {"log10_of_hops_per_s": {"r²SCAN": -4.8, "HSE06": -6.8, "PBEsol": -3.6}, "factor_at_1_GPa_of_pressure": {"r²SCAN": 1.0, "HSE06": 1.0, "PBEsol": 1.0}, "range_of_the_methods_in_decades": 3.2}}}, "agreement_of_the_methods": "Each of the defect's volumes and slopes has 3 methods. Of the 9 that aren't close to zero, they agree on every sign, and their range is a median 3% of the largest size.", "series_in_r²SCAN": {"hydrostatic_pressure": {"volume_change_%": [-1.5, 0.0, 1.5], "pressure_GPa": [2.58, 0.0, -2.42], "lowest_form": {"mean_distance_from_N_to_its_1_nearest_O_Å": [1.243, 1.245, 1.246]}, "saddle": {"mean_distance_from_N_to_its_2_nearest_O_Å": [1.69, 1.697, 1.703]}, "barrier_eV": [2.379, 2.378, 2.378]}, "biaxial_strain_on_(0 0 1)_unless_another_is_named": {"strain_%": [-2.0, -1.0, 0.0, 1.0, 2.0], "stress_GPa": [-7.88, -3.7, 0.0, 3.26, 6.12], "volume_change_per_unit_strain": 1.39, "lowest_form": {"mean_distance_from_N_to_its_1_nearest_O_Å": [1.243, 1.244, 1.245, 1.246, 1.249]}, "saddle": {"plane": ["(0 1 0)", "(0 1 0)", null, "(0 0 1)", "(0 0 1)"], "mean_distance_from_N_to_its_2_nearest_O_Å": [1.697, 1.697, 1.697, 1.712, 1.727]}, "barrier_eV": [2.236, 2.315, 2.378, 2.28, 2.201]}, "uniaxial_stress_along_[1 1 0]_unless_another_is_named": {"strain_%": [-1.0, 0.0, 1.0], "stress_GPa": [-3.4, 0.0, 3.19], "volume_change_per_unit_strain": 0.66, "lowest_form": {"direction": ["[1 1 0]", null, "[1 -1 0]"], "mean_distance_from_N_to_its_1_nearest_O_Å": [1.243, 1.245, 1.245]}, "saddle": {"direction": ["[1 0 -1]", null, "[1 1 0]"], "mean_distance_from_N_to_its_2_nearest_O_Å": [1.697, 1.697, 1.7]}, "barrier_eV": [2.374, 2.378, 2.297]}}, "run_times": ["r²SCAN relaxation and search for lower states of the perfect supercell, in the DFT code (160 atoms): 104 s on 8 vCPUs (AMD EPYC).", "r²SCAN relaxation and search for lower states, in the DFT code (161 atoms): 324 s on 8 vCPUs (AMD EPYC).", "r²SCAN relaxations and searches for lower states under strain of the perfect supercell, in the DFT code, 6 runs (160 atoms): 143 to 324 s each on 8 vCPUs (AMD EPYC).", "r²SCAN relaxations and searches for lower states under strain, in the DFT code (161 atoms): 1,788 s on 8 vCPUs (AMD EPYC).", "r²SCAN saddle search and search for lower states, in the DFT code (161 atoms): 2,161 s on 8 vCPUs (AMD EPYC).", "r²SCAN saddle searches and searches for lower states under strain, in the DFT code (161 atoms): 1,826 s on 8 vCPUs (AMD EPYC).", "HSE06 relaxation and search for lower states of the perfect supercell, in the DFT code (160 atoms): 27 s on one H100.", "HSE06 relaxation and search for lower states, in the DFT code (161 atoms): 32 s on one H200.", "HSE06 saddle search and search for lower states, in the DFT code (161 atoms): 32 s on one H200.", "PBEsol relaxation and search for lower states of the perfect supercell, in the DFT code (160 atoms): 60 s on 8 vCPUs (AMD EPYC).", "PBEsol relaxation and search for lower states, in the DFT code (161 atoms): 199 s on 8 vCPUs (AMD EPYC).", "PBEsol saddle search and search for lower states, in the DFT code (161 atoms): 200 s on 8 vCPUs (AMD EPYC)."]}